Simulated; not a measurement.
{"step": "H in the O vacancy + H on a nearby anion → the vacancy + H₂, in a cell of charge +2", "site": "a vacancy of O", "place": "4.9 Å into the amorphous InGa₃Zn₂O₈ from interface 1, amorphous InGa₃Zn₂O₈ under amorphous Al₂O₃", "stack": "amorphous Al₂O₃ on amorphous InGa₃Zn₂O₈", "series": ["the reactions of one O vacancy (at O75, a vacancy of O) in a stack of amorphous Al₂O₃ on amorphous InGa₃Zn₂O₈, by the reagent", "the step H in the O vacancy + H on a nearby anion → the vacancy + H₂, in a cell of charge +2, at the O vacancy of amorphous InGa₃Zn₂O₈ in a stack of amorphous Al₂O₃ on amorphous InGa₃Zn₂O₈, by its depth at interface 1, amorphous InGa₃Zn₂O₈ under amorphous Al₂O₃", "H in the O vacancy + H on a nearby anion → the vacancy + H₂, in a cell of charge +2, at the vacancy that O75 leaves in a stack of amorphous Al₂O₃ on amorphous InGa₃Zn₂O₈, and in stacks made from the same glass, by the channel's share of In among In and Ga"], "model": "The clean cell has 270 atoms and is 11.0 × 11.0 Å in the plane. It repeats 14 Å of amorphous InGa₃Zn₂O₈ and 11 Å of amorphous Al₂O₃, with no vacuum. The periodic stack has 14 Å of amorphous InGa₃Zn₂O₈ and 11 Å of amorphous Al₂O₃, with two abrupt interfaces and no hydrogen. Both glasses were melted and quenched together, with walls to keep their cations from mixing, on the learned potential NEP89, and then annealed on the learned potential PET-MAD, while a restraint kept the layers from polarising along the normal. This one was chosen from 8 that r²SCAN relaxed, by their energies, gaps, built-in fields and odd coordinations. It was quenched as InGaZnO₄, and Ga then replaced half of the In, evenly in depth and on the sites with fewer neighbours. r²SCAN aged it by keeping whichever of 1022 local disturbances lowered it, and relaxed its atoms and its period at a fixed area. The glass rearranged on that replacement, with atoms moving by up to 2.2 Å, so a site may have other neighbours than in the InGaZnO₄ stack. It is one model of many possible local structures.", "method": "Plane-wave PAW DFT in our DFT code, with waves that fade out about a cutoff of 510 eV and end at 561, the one k-point (¼, ¼, ¼) and 0.01 eV of Gaussian smearing. A model of springs sketched routes for this step, with its possible partners and the sides from which they meet. A learned potential followed those, and proposed 4 routes. The meta-GGA r²SCAN took a single point at each one's top, and relaxed the ends of the lowest 2, with all atoms free in a fixed lattice. It ran a climbing-image nudged elastic band of five inner images on 1 of them. The screened hybrid HSE06 then relaxed that route's ends and band again. The values in the double range-separated hybrid HISS are single points on HSE06's structures. A charge's periodic images are removed by this study's own solution of Komsa and Pasquarello's model for layered dielectrics. A band edge is the bulk's in the same functional, lined up by the potential in its layer. Every functional's start, top and end were solved with a search for lower electronic states. This is one step at one site of one model, and another mechanism can be lower. The energies have no vibrations, tunnelling or temperature.", "known_errors": "Against 10 measured activation energies of H₂'s reaction with dangling bonds and of the H's loss, with zero-point terms, HSE06 was 0.35 eV off on average (16% of their size). That missed our marks, but beat predicting no change between like cases. The others' mean misses were: HISS 0.36 eV (17%), r²SCAN 0.39 eV (18%). At the Si and Ge of a channel, its barriers counted from H₂ in the gas were on average 0.33 eV too low (21%), and its energies to free an H atom 0.48 eV too high (18%). Some of the measured barriers count from H₂ dissolved in the oxide, which could move that first error by 0.1 eV (6%) either way. Those are all in Si, SiGe, SiC or SiO₂, and no other material's, passivant's or step's energy was checked. In 162 cases drawn at random, a wider search from another seed found a top over 0.1 eV lower in r²SCAN for 11, by up to 1.05 eV (65% of its barrier). In 124 cases, VASP's r²SCAN barrier on the same structures differed by 0.01 eV on average (0.9%).", "conventions": "The reaction energy is the end's less the start's. Each is this route's own local minimum, with the reactants or the products side by side, and their lowest form can lie well under it. Atoms keep their numbers in the clean stack, but for added ones and the site's own H, which follow those, and z runs across the layers. Each near atom is given in one periodic image, so a bond may cross the cell's edge. An IAO charge is an atom's charge in our DFT code's intrinsic atomic orbitals. This thin cell's gap is wider than the bulk's, so it can hold a carrier on atoms that it would leave in a thick layer.", "bonds_in_HSE06": {"broken": ["In36–H271", "Zn56–O206", "O224–H272"], "formed": ["Ga24–O110", "Ga29–O104", "Ga29–O261", "Zn56–O224", "Zn56–O241", "H271–H272"]}, "barrier_eV": {"HSE06": 1.07, "HISS": 1.27, "r²SCAN": 0.98}, "reverse_barrier_eV": {"HSE06": 0.08, "HISS": 0.0, "r²SCAN": 0.14}, "reaction_energy_eV": {"HSE06": 0.99, "HISS": 1.27, "r²SCAN": 0.83}, "agreement_of_the_functionals": {"spread_of_the_barrier": "0.29 eV, or 27% of HSE06's barrier", "all_give_the_reaction_energy_one_sign": true}, "paths": {"HSE06": {"distance_along_it_angstrom": [0.0, 0.86, 1.77, 2.57, 3.71, 4.83, 5.96], "uncorrected_energy_eV": [0.0, 0.05, 0.27, 1.06, 0.99, 0.99, 0.98], "lengths_angstrom": {"Ga6–H271": [2.77, 3.02, 3.15, 2.95, 2.97, 2.99, 2.99], "Ga24–O110": [2.7, 2.45, 2.32, 2.31, 2.33, 2.33, 2.24], "Ga29–O104": [2.81, 2.6, 2.27, 2.17, 2.14, 2.16, 2.17], "Ga29–O261": [2.71, 2.35, 2.19, 2.22, 2.22, 2.19, 2.17], "In36–H271": [1.78, 1.82, 1.92, 2.35, 2.88, 3.1, 3.27], "Zn56–O206": [1.94, 1.96, 1.98, 1.97, 1.98, 2.08, 2.61], "Zn56–O224": [3.36, 3.33, 3.18, 3.26, 3.17, 2.83, 2.11], "Zn56–O241": [2.83, 2.82, 2.85, 2.86, 2.78, 2.39, 2.13], "Zn56–H271": [2.43, 2.11, 1.99, 2.15, 2.53, 2.79, 3.01], "O224–H272": [0.97, 0.96, 0.99, 1.6, 2.15, 2.75, 2.99], "H271–H272": [2.11, 1.77, 1.39, 0.81, 0.76, 0.76, 0.75]}}, "r²SCAN": {"distance_along_it_angstrom": [0.0, 0.83, 1.79, 2.65, 3.82, 5.1, 6.0], "uncorrected_energy_eV": [0.0, 0.04, 0.23, 0.95, 0.87, 0.85, 0.82], "lengths_angstrom": {"Ga6–H271": [2.7, 2.97, 3.13, 2.92, 2.94, 2.98, 2.97], "Ga24–O110": [2.67, 2.41, 2.3, 2.3, 2.31, 2.29, 2.23], "Ga29–O104": [2.81, 2.59, 2.28, 2.18, 2.15, 2.16, 2.17], "Ga29–O261": [2.68, 2.33, 2.19, 2.22, 2.22, 2.17, 2.16], "In36–H271": [1.8, 1.84, 1.92, 2.3, 2.87, 3.11, 3.28], "Zn56–O206": [1.95, 1.97, 1.98, 1.97, 1.98, 2.1, 2.43], "Zn56–O224": [3.33, 3.29, 3.17, 3.27, 3.16, 2.7, 2.14], "Zn56–O241": [2.76, 2.76, 2.81, 2.83, 2.75, 2.34, 2.2], "Zn56–H271": [2.37, 2.03, 1.97, 2.24, 2.58, 2.85, 3.01], "O224–H272": [0.98, 0.97, 0.99, 1.64, 2.23, 2.87, 3.03], "H271–H272": [2.15, 1.86, 1.38, 0.8, 0.76, 0.76, 0.75]}}}, "hydrogen's_vibrations_in_r²SCAN": {"moving_atoms_with_all_others_held": ["H271", "H272"], "harmonic_modes_per_cm": {"start": [553, 654, 827, 927, 1548, 3263], "top": ["242i", 284, 713, 972, 1055, 3318], "end": [209, 326, 502, 608, 714, 4164]}, "zero_point_energy_to_add_eV": {"barrier": {"H": -0.089, "D": -0.063}, "reverse_barrier": {"H": -0.011, "D": -0.008}, "reaction_energy": {"H": -0.077, "D": -0.055}}}, "rates": {"about": "Estimates as (kT/h) exp(−barrier/kT), with any zero-point term above, and with no entropy or tunnelling. They are for atoms that already lie as at that end, so the supply of a reactant isn't in them. A barrier under 0.15 eV has none, nor has a path with no top between its ends, or an end that is held or that lies over a dip. The isotope ratio is from the harmonic partition functions of the modes above. An error of 0.1 eV is a factor of 18 at 125 °C, and of 6 at 400 °C.", "forward at 125 °C": {"log10_per_second": {"HSE06": 0.5, "HISS": -2.0, "r²SCAN": 1.6}, "spread_in_decades": 3.6, "rate_over_that_with_D_for_every_moving_H": 2.1}, "forward at 400 °C": {"log10_per_second": {"HSE06": 5.8, "HISS": 4.3, "r²SCAN": 6.5}, "spread_in_decades": 2.2, "rate_over_that_with_D_for_every_moving_H": 1.6}}, "electrons_in_HSE06": {"gap of amorphous InGa₃Zn₂O₈, eV": 2.86, "start": {"iao_charges": {"H271": -0.25, "H272": 0.37, "Ga6": 1.08, "Zn56": 1.51, "In36": 1.04, "O224": -0.8}, "localised orbitals over the valence edge of amorphous InGa₃Zn₂O₈": [{"eV": 5.54, "spin": "both", "filling": 0.0, "largest_shares": {"Ga6": 0.08, "H271": 0.05, "O85": 0.04, "In36": 0.04}}]}, "top": {"iao_charges": {"H271": -0.11, "H272": 0.11, "Ga6": 1.03, "Zn56": 1.52, "In36": 1.23, "O224": -0.94}}, "end": {"iao_charges": {"H271": 0.04, "H272": -0.03, "Ga6": 1.03, "Zn56": 1.52, "In36": 1.24, "O224": -1.01}}}, "ends_in_HSE06": {"start": [{"atom": "H271", "bonds_angstrom": {"In36": 1.779}}, {"atom": "H272", "bonds_angstrom": {"O224": 0.975}}, {"atom": "Ga6", "bonds_angstrom": {"O266": 1.811, "O85": 1.832, "O258": 1.875, "O224": 1.903}, "bond_angles_degrees": [89.1, 93.2, 104.6, 104.9, 119.7, 139.5]}, {"atom": "Zn56", "bonds_angstrom": {"O237": 1.881, "O90": 1.911, "O206": 1.938}, "bond_angles_degrees": [110.5, 117.6, 122.6]}, {"atom": "In36", "bonds_angstrom": {"H271": 1.779, "O261": 2.11, "O206": 2.214, "O245": 2.242, "O242": 2.251, "O70": 2.396}}, {"atom": "O224", "bonds_angstrom": {"H272": 0.975, "Ga6": 1.903, "Zn50": 2.127, "In38": 2.232}, "bond_angles_degrees": [87.0, 101.0, 106.9, 115.9, 116.3, 128.7]}], "end": [{"atom": "H271", "bonds_angstrom": {"H272": 0.755}}, {"atom": "H272", "bonds_angstrom": {"H271": 0.755}}, {"atom": "Ga6", "bonds_angstrom": {"O85": 1.83, "O266": 1.841, "O224": 1.842, "O258": 1.88}, "bond_angles_degrees": [94.7, 101.2, 101.4, 102.0, 122.2, 130.8]}, {"atom": "Zn56", "bonds_angstrom": {"O237": 1.875, "O90": 2.083, "O224": 2.114, "O241": 2.127}, "bond_angles_degrees": [71.3, 81.7, 95.2, 108.0, 117.1, 150.2]}, {"atom": "In36", "bonds_angstrom": {"O206": 2.076, "O245": 2.12, "O261": 2.121, "O242": 2.14, "O70": 2.479}}, {"atom": "O224", "bonds_angstrom": {"Ga6": 1.842, "Zn56": 2.114, "Zn50": 2.142, "In38": 2.326}, "bond_angles_degrees": [84.0, 93.2, 95.2, 97.1, 135.7, 137.8]}]}, "near_atoms_in_HSE06_angstrom": {"start": {"H272": [0.06, 1.08, -0.93], "H271": [0.21, -0.89, -0.21], "O224": [-0.88, 1.31, -0.83], "Zn56": [2.19, 0.46, 0.23], "Ga6": [-2.23, 0.38, 0.15], "In36": [1.04, -2.44, -0.45], "O237": [1.85, 1.08, -1.52], "O206": [2.67, -1.38, 0.6], "O85": [-2.56, -1.3, 0.81], "O241": [0.71, 2.69, 1.12], "O243": [-0.9, -0.38, -3.02], "In33": [1.11, -0.04, -3.05], "Zn50": [-2.11, 1.05, -2.55], "O245": [-0.94, -3.46, -0.2], "In38": [-0.97, 3.32, 0.14], "Zn59": [0.78, 1.65, 2.88], "O112": [1.12, -0.21, 3.24], "O266": [-2.4, 1.82, 1.22], "O242": [1.9, -1.94, -2.47], "Ga13": [-2.6, -2.68, -0.45], "O90": [3.07, 1.64, 1.44], "O258": [-3.51, 0.62, -1.2], "O70": [1.19, -3.55, 1.67], "In31": [2.15, -2.05, 2.86], "Ga2": [2.41, 3.32, 1.1], "O64": [-0.42, -3.41, -2.81], "O132": [-2.84, 3.46, -0.99], "Zn43": [-0.75, -4.3, 1.7], "O110": [-0.07, 4.55, -1.57], "Ga18": [-3.99, -1.34, 2.05], "O261": [1.78, -4.39, -0.78], "Zn41": [-4.35, 2.3, -0.14], "Ga29": [-0.78, -4.76, -1.57], "Ga39": [2.53, -4.68, 0.93], "O104": [-1.65, 5.15, 0.88], "Ga24": [-2.43, 4.18, -2.83]}, "top, those over 0.1 Å from the start": {"H272": [0.0, 0.0, 0.0], "H271": [0.34, -0.55, 0.48], "O224": [-0.93, 1.11, -0.68], "Zn56": [2.17, 0.54, 0.17], "Ga6": [-2.42, 0.46, 0.17], "In36": [1.1, -2.54, -0.52], "O237": [2.03, 1.16, -1.58], "O206": [2.57, -1.36, 0.47], "O85": [-2.69, -1.24, 0.83], "In33": [1.11, 0.06, -2.99], "Zn50": [-1.96, 1.05, -2.4], "O245": [-0.87, -3.18, -0.11], "In38": [-0.97, 3.17, 0.04], "O266": [-2.57, 1.92, 1.26], "O258": [-3.63, 0.67, -1.23], "O64": [-0.36, -3.45, -2.63], "O110": [-0.2, 4.37, -1.74], "Ga18": [-4.1, -1.33, 2.06], "O261": [1.47, -4.6, -0.78], "Zn41": [-4.4, 2.4, -0.13], "Ga29": [-0.69, -4.83, -1.27], "Ga39": [2.52, -4.79, 0.86], "O104": [-1.42, 5.31, 0.58], "Ga24": [-2.23, 4.23, -2.83]}, "end, those over 0.1 Å from the start": {"H272": [-0.64, -1.26, 1.47], "H271": [-0.21, -0.86, 1.94], "O224": [-0.72, 0.99, -0.49], "Zn56": [1.3, 1.01, 0.13], "Ga6": [-2.31, 0.39, 0.23], "In36": [1.06, -2.54, -0.57], "O237": [2.01, 1.14, -1.6], "O206": [2.37, -1.35, 0.51], "O85": [-2.81, -1.27, 0.79], "O241": [0.69, 2.81, 1.07], "O243": [-0.79, -0.45, -2.94], "Zn50": [-1.82, 1.04, -2.32], "O245": [-0.92, -3.17, -0.11], "In38": [-1.05, 3.22, 0.11], "Zn59": [0.87, 1.69, 2.95], "O266": [-2.6, 1.9, 1.24], "O90": [2.78, 1.6, 1.47], "O64": [-0.33, -3.44, -2.6], "O110": [-0.22, 4.36, -1.73], "Ga18": [-4.21, -1.3, 2.03], "O261": [1.42, -4.62, -0.76], "Ga29": [-0.69, -4.83, -1.25], "Ga39": [2.47, -4.74, 0.88], "O104": [-1.47, 5.32, 0.59], "Ga24": [-2.17, 4.22, -2.83]}}, "run_times": ["r²SCAN relaxation in our DFT code (270 atoms): 85 s on 16 vCPUs (AMD EPYC).", "r²SCAN single point with a search for lower states in our DFT code, 4 runs (270 to 271 atoms): 137 to 242 s each on 16 vCPUs (AMD EPYC).", "sketches of the reaction's routes from a model of springs: 5 s on 2 vCPUs (AMD EPYC).", "searches for saddles and their ends with a learned potential, and not DFT (271 atoms): 30 s on one shared H100.", "r²SCAN single point in our DFT code, 4 runs (271 atoms): 73 to 120 s each on 16 vCPUs (AMD EPYC, Intel Xeon).", "r²SCAN relaxation of a reaction's end in our DFT code, 4 runs (271 atoms): 178 to 283 s each on 16 vCPUs (AMD EPYC, Intel Xeon).", "r²SCAN elastic band in our DFT code (271 atoms): 1,294 s on 16 vCPUs (AMD EPYC).", "HSE06 relaxation in our DFT code (270 atoms): 25 s on one H200.", "HSE06 single point with a search for lower states in our DFT code (270 atoms): 588 s on 32 vCPUs (AMD EPYC).", "HSE06 relaxation of a reaction's end in our DFT code, 2 runs (271 atoms): 22 to 26 s each on one H200.", "HSE06 elastic band in our DFT code (271 atoms): 127 s on one H200.", "HSE06 single point with a search for lower states in our DFT code, 3 runs (271 atoms): 35 to 41 s each on one H200.", "HISS single point with a search for lower states in our DFT code, 3 runs (271 atoms): 66 to 99 s each on one H200.", "HISS single point with a search for lower states in our DFT code (270 atoms): 559 s on 32 vCPUs (AMD EPYC).", "r²SCAN displacements of hydrogen in our DFT code, 3 runs (271 atoms): 396 to 909 s each on 16 vCPUs (AMD EPYC, Intel Xeon)."]}